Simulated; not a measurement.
{"formula": "EuNi5As3", "space_group": "Cmcm", "property": "Bader charges", "method": {"name": "r²SCAN, with Bader's analysis of the density", "program": "our DFT code", "known_error": "In our tests on over 100 crystals, our DFT code's and VASP's mean charges of an element differed by 0.01 e in the median, and by about 0.3 e at most, in perchlorates, where our DFT code's match a calculation with all the electrons."}, "notes": ["Sites are numbered by element in the order of the structure's list, and are given only where an element's atoms differ by 0.05 e or more.", "A Bader charge is not an oxidation state: in a salt it's usually smaller, and in an alloy it also counts how the atoms share the space.", "Our own script averages the atoms' charges, and gives any maximum of the density on a bond between two like atoms of a non-metal or metalloid to those atoms.", "Electrons between the atoms, as in an electride, count as an atom's unless the density has a maximum there.", "The remaining notes are on the crystal's structure and ground state.", "r²SCAN puts Eu's filled 4f levels too high, which narrows the gap of a compound of divalent Eu or closes it, and its volume can be 5% too small.", "r²SCAN can choose the wrong magnetic order in a metal."], "caution": "The crystal's structure or ground state is in some doubt; see the notes after the results.", "values": {"mean_charges_e": {"Eu": 1.39, "Ni": 0.03, "As": -0.51}, "charges_of_unlike_sites_e": {"Ni1": 0.06, "Ni2": 0.03, "Ni3": 0.01}, "mean_basin_volumes_Å3": {"Eu": 19.0, "Ni": 12.0, "As": 17.6}}, "structure": {"cell": {"a": 3.712, "b": 12.093, "c": 11.755}, "sites": [["Eu", "4c", 0, 0.1638, 0.25], ["Ni", "4a", 0, 0, 0], ["Ni", "8f", 0, 0.1933, 0.5668], ["Ni", "8f", 0, 0.4513, 0.1444], ["As", "4c", 0, 0.8853, 0.25], ["As", "8f", 0, 0.3789, 0.543]], "relaxed_in": "r²SCAN", "starting_structure": "a calculated one from the Materials Project"}, "ground_state": {"method": "r²SCAN", "program": "our DFT code", "energy_above_hull_meV_per_atom": 0, "magnetic_order": "antiferromagnetic", "kind_of_order_is_decided_in_this_method": false}, "notes_on_the_results": {"notes": ["The remaining notes are on the crystal's structure and ground state.", "The magnetic order is undecided, since the lowest states are too close to rank with confidence."]}, "run_times": {"this_property": ["Our DFT code, r²SCAN single point with Bader charges (36 atoms, 162 k-points, spin-polarised): 3.4 min on 16 vCPUs (AMD EPYC)."]}}